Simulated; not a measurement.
{"formula": "Li2MnGeBr6", "space_group": "R3", "property": "effective masses", "method": {"name": "r²SCAN+U+rVV10 without spin–orbit coupling or phonons, as the bare bands' conductivity masses, averaged over each edge's carriers at 300 K", "program": "The DFT code and BoltzTraP2 26.3.1", "known_error": "We have no test on magnets, whose masses depend strongly on the functional and the U."}, "notes": ["A carrier's mass is the harmonic mean over directions.", "The distance to the next band is the least at one k-point, among the states within 0.1 eV of the edge.", "The masses are averaged over magnetic domains.", "The moments are held in their order, which a real crystal may have lost at 300 K. Another order, even of nearly the same energy, can halve or double a heavy mass.", "These masses can depend strongly on the U, and with the same U two codes differed by a quarter in one of our tests. Real carriers in such a crystal may hop as small polarons, which are left out.", "The remaining notes are on the crystal's structure and ground state.", "In our tests on five chlorides and bromides, the gap in r²SCAN with a U was up to 1.5 eV too narrow.", "r²SCAN+U+rVV10 can choose the wrong magnetic order, or give one to a crystal that really has none."], "values": {"electron_mass_mₑ": 2.1, "electron_masses_by_direction_mₑ": {"in the ab plane": 2.4, "along c": 1.7}, "electron_density_of_states_mass_mₑ": 4.6, "effective_density_of_conduction_states_at_300_K_per_cm3": 2.5e+20, "distance_to_the_next_conduction_band_of_its_spin_eV": 0.09, "hole_mass_mₑ": 2.0, "hole_masses_by_direction_mₑ": {"in the ab plane": 1.7, "along c": 3.1}, "hole_density_of_states_mass_mₑ": 2.1, "effective_density_of_valence_states_at_300_K_per_cm3": 7.8e+19, "distance_to_the_next_valence_band_of_its_spin_eV": 0.14}, "structure": {"cell": {"a": 6.778, "c": 18.763}, "sites": [["Li", "3a", 0, 0, 0], ["Li", "3a", 0, 0, 0.4969], ["Mn", "3a", 0, 0, 0.686], ["Ge", "3a", 0, 0, 0.1872], ["Br", "9b", 0.0105, 0.693, 0.5939], ["Br", "9b", 0.0087, 0.3427, 0.7574]], "relaxed_in": "r²SCAN+U+rVV10 (U = 1.7 eV on Mn)", "starting_structure": "a calculated one from the Alexandria database"}, "ground_state": {"method": "r²SCAN+U+rVV10", "program": "dft", "energy_above_hull_meV_per_atom": 32, "magnetic_order": "antiferromagnetic"}, "notes_on_the_results": {"notes": ["The magnetic cell is twice as large as the crystal's primitive cell. That folds the bands, so the next band can be the same one, brought from another wavevector."]}, "run_times": {"this_property": ["r²SCAN+U+rVV10 single point with band energies, 6 runs (20 atoms, 100 k-points, spin-polarised): from 62 s (bands at 1 k-point) to 3.5 min (bands at 320 k-points) on 16 vCPUs (Intel Xeon), summing to 14 min.", "BoltzTraP2, band interpolation and Boltzmann transport (20 atoms, 14 bands, 561 irreducible k-points): 7 s on 4 vCPUs (Intel Xeon).", "Together these used 3.9 vCPU-hours."]}}